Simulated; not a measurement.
{"formula": "La5CoBi2", "space_group": "Pbam", "property": "plasma frequency and Fermi velocity", "method": {"name": "r²SCAN+rVV10", "program": "The DFT code and BoltzTraP2 26.3.1", "known_error": "In our tests on 28 metals, its plasma frequencies missed the measured ones by 13% in the median and were mostly too high, most of all in the magnets Fe and FeSn, at 1.7 and 2.6 times the measured."}, "notes": ["BoltzTraP2 interpolated the bands from 1316 irreducible k-points. The sums over the Fermi surface are at 300 K, without spin–orbit coupling. The plasma frequency is Drude's, unscreened. All electrons are taken to have one mean free path λ, which isn't calculated. Correlations that make electrons heavier are left out."], "values": {"plasma_frequency_eV": 1.68, "rms_fermi_velocity_1e5_m_per_s": 2.27, "resistivity_times_mean_free_path_1e-16_ohm_m2": 43.0, "lowest_plasma_frequency_eV": 1.15, "highest_plasma_frequency_eV": 2.04, "resistivity_times_mean_free_path_along_best_axis_1e-16_ohm_m2": 30.4, "resistivity_times_mean_free_path_along_worst_axis_1e-16_ohm_m2": 79.4}, "structure": {"cell": {"a": 8.36, "b": 12.666, "c": 4.77}, "sites": [["La", "2a", 0, 0, 0], ["La", "4g", 0.1059, 0.3175, 0], ["La", "4h", 0.2029, 0.5568, 0.5], ["Co", "2c", 0, 0.5, 0], ["Bi", "4h", 0.095, 0.8221, 0.5]], "relaxed_in": "r²SCAN+rVV10", "starting_structure": "a calculated one from the Alexandria database"}, "ground_state": {"method": "r²SCAN+rVV10", "program": "dft", "energy_above_hull_meV_per_atom": 0, "magnetic_order": "none"}, "notes_on_the_results": {"notes": ["The plasma frequency is 2.04 eV along c, 1.71 along a and 1.15 along b, with a root mean square of 1.68. On their own k-mesh, these sums have 0.66 states per eV and atom at the Fermi level.", "The resistivity times λ is 30.4 × 10⁻¹⁶ Ω m² along c, 41.0 along a and 79.4 along b, with a harmonic mean of 43.0."]}, "run_times": {"this_property": ["r²SCAN+rVV10 single point with band energies, 10 runs (16 atoms, 96 k-points): from 20 s (bands at 36 k-points) to 1.8 min (bands at 658 k-points) on 16 vCPUs (AMD EPYC), summing to 12 min.", "BoltzTraP2, band interpolation and Boltzmann transport, 5 runs (16 atoms, 12 bands): from 3 s (36 irreducible k-points) to 12 s (1,316 irreducible k-points) on 4 vCPUs (AMD EPYC), summing to 26 s.", "Together these used 3.2 vCPU-hours."]}}